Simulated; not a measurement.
{"formula": "CaNi2Si3", "space_group": "Cmcm", "property": "orbital make-up of the electronic states", "method": {"name": "r²SCAN, with Löwdin's projections of the states", "program": "our DFT code", "known_error": "In our tests on 61 crystals, our DFT code and VASP agreed within 0.05 eV on a centre and 1 point on a share nine times in ten, but another choice of orbitals often changes a share by 10 to 60% of itself, and typically moves a centre by 0.1 eV, or by 0.3 for an early metal's d and 0.7 for a metal's p."}, "notes": ["Our DFT code projects the states on free atoms' orbitals, made orthogonal by Löwdin's method, and our own script averages over energy, so counts and shares are approximate.", "A shell's centre is the mean energy of the middle 80% of its filled states, over all its element's atoms, and its marks are the means around their 10% and 90% points. Its count includes its share of the bonds, so a formally empty shell has one too.", "Energies are from the Fermi level, and states are counted down to −12 eV, or −17 for Si 3p. A shell may have gaps between its marks, so its centre is a mean and needn't be a level. Weight in a distant band can pull a mark far out, and the centre too.", "Densities of states are of both spins, and are converged to about 5%, except beside narrow peaks and in dips. Those at the Fermi level are averaged over about 0.1 eV, so beside a steep edge they take in its tail.", "The rest of the states lies in shells that aren't named, such as most elements' outer s, or in no orbital, as between the atoms. Most metals' empty p shells aren't projected on, so their neighbours' counts and shares take in part of that weight.", "The empty d shell of Ca is projected on for the shares, and not for the counts.", "The d shell of Ca is wide enough to take in part of the neighbours' states, so its weight at the Fermi level can be too high."], "structure": {"cell": {"a": 9.717, "b": 7.402, "c": 4.894}, "sites": [["Ca", "4c", 0, 0.1568, 0.25], ["Ni", "8e", 0.3057, 0, 0], ["Si", "4c", 0, 0.5803, 0.25], ["Si", "8g", 0.1949, 0.7806, 0.25]], "relaxed_in": "r²SCAN", "starting_structure": "a calculated one from the Alexandria database"}, "values": {"filled_shells": {"Ni 3d": {"electrons_per_atom": 8.9, "centre_eV": -3.17, "lower_mark_eV": -5.2, "upper_mark_eV": -1.6}, "Si 3p": {"electrons_per_atom": 3.2, "centre_eV": -4.8, "lower_mark_eV": -9.2, "upper_mark_eV": -1.3}}, "states_at_the_fermi_level_per_eV_per_atom": 0.22, "mean_states_per_eV_per_atom_in_ranges_from_the_fermi_level": {"−1.5 to 0 eV": 0.35, "−0.3 to 0 eV": 0.31, "0 to 0.3 eV": 0.24, "0 to 1.5 eV": 0.43}, "shares_at_the_fermi_level_percent": {"Si 3p": 41, "Ni 3d": 30, "Ca 3d": 14, "the rest": 15}, "states_at_the_fermi_level_per_eV_per_atom_of_its_element": {"Ca 3d": 0.19, "Ni 3d": 0.2, "Si 3p": 0.18}}, "ground_state": {"method": "r²SCAN", "program": "our DFT code", "energy_above_hull_meV_per_atom": 71, "magnetic_order": "none"}, "notes_on_the_results": {"notes": ["Within 1.5 eV of the Fermi level the density of states, per eV and atom and averaged over about 0.1 eV, is highest (0.67) at +0.65 eV. Within 1.5 eV of the Fermi level it is lowest (0.20) at +0.05 eV.", "The remaining notes are on the crystal's structure and ground state.", "Another structure of this formula, one from Alexandria in space group C2/m, lies 16 meV per atom below the crystal."]}, "run_times": {"this_property": ["Our DFT code, r²SCAN single point with density of states, 2 runs (12 atoms, 252 k-points, 1,694-point k-mesh for the density of states): 24 to 37 s each on 16 vCPUs (Intel Xeon).", "Of these, the runs added for the analysis of the shells (methods run: r²SCAN) used 6.4 vCPU-minutes.", "Of these, the runs added for the analysis of the Fermi level (methods run: r²SCAN) used 9.9 vCPU-minutes.", "A calculation may also rest on runs that weren't added for it."]}}